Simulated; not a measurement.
{"material": "amorphous Ti₇₁Al₂₉ oxide", "nominal_atomic_percent": {"Al": 10.16, "O": 64.97, "Ti": 24.87}, "how_its_cells_were_made": "The learned potential PET-MAD-S 1.6 cooled 6 melts of about 99 atoms (starting temperature 3100 to 3400 K) at 68 to 75 K/ps, with its pressure corrected to DFT's, to 45% of their starting temperature, and then to 300 K in a few ps. VASP, in r²SCAN+rVV10 without spin, then relaxed each glass's atoms and volume at 0 K. Springs kept the hot anions from pairing. So fast a quench leaves more disorder than a real glass has, and the composition may really crystallise or unmix.", "cell": "Number 3 of 6. One cell's values scatter about the glass's.", "atoms_in_the_cell": {"Al": 10, "O": 65, "Ti": 25}, "structure": {"method": "A learned potential's quench, last relaxed in r²SCAN+rVV10 by our DFT code.", "cubic_cell_side_angstrom": 10.577, "positions_angstrom": {"Al": [[8.43, 4.5, 10.38], [6.74, 2.78, 8.48], [1.6, 2.06, 2.64], [5.16, 4.78, 5.92], [4.05, 9.47, 4.72], [6.72, 8.53, 6.02], [0.62, 2.77, 10.15], [4.33, 8.61, 9.37], [3.81, 1.97, 5.21], [3.76, 7.08, 6.46]], "O": [[3.42, 8.55, 0.36], [2.98, 6.13, 2.03], [6.0, 9.3, 9.11], [8.9, 0.18, 0.48], [4.71, 3.43, 4.84], [3.39, 7.95, 8.03], [9.51, 2.58, 5.65], [6.8, 4.19, 9.59], [8.61, 6.78, 2.64], [0.72, 9.89, 0.75], [1.61, 4.35, 0.56], [2.08, 2.54, 9.24], [0.37, 3.31, 3.45], [4.5, 5.68, 7.31], [0.71, 9.27, 8.4], [8.3, 6.24, 9.98], [8.17, 3.01, 0.83], [9.1, 8.75, 9.36], [3.77, 10.43, 9.03], [4.95, 8.4, 5.85], [6.3, 3.99, 7.14], [1.2, 8.75, 3.28], [4.14, 4.76, 10.14], [6.76, 9.94, 3.09], [0.62, 0.98, 6.19], [6.64, 5.07, 4.93], [8.06, 4.19, 3.32], [1.43, 6.49, 9.41], [7.55, 7.63, 4.75], [7.65, 7.98, 7.42], [8.31, 2.71, 7.67], [4.16, 6.09, 4.92], [10.32, 6.96, 7.44], [0.38, 2.07, 1.25], [10.08, 4.13, 9.63], [5.96, 7.14, 2.66], [8.63, 1.39, 2.67], [3.77, 8.52, 3.23], [10.2, 9.0, 5.72], [0.56, 0.66, 3.44], [4.72, 0.54, 4.6], [2.52, 9.64, 5.5], [5.33, 1.76, 8.14], [5.04, 4.73, 2.45], [7.03, 2.4, 4.89], [1.04, 4.23, 6.14], [5.82, 0.23, 0.86], [10.4, 6.38, 4.29], [3.12, 1.99, 6.77], [7.03, 10.23, 5.75], [3.13, 2.85, 1.99], [5.97, 2.12, 2.46], [4.36, 1.94, 10.41], [10.42, 1.36, 9.17], [9.28, 9.16, 2.72], [9.63, 4.84, 1.33], [8.96, 10.52, 7.5], [8.98, 5.19, 5.92], [5.59, 6.98, 9.51], [2.96, 0.3, 2.0], [7.32, 8.46, 0.75], [0.49, 7.07, 1.25], [2.34, 2.07, 4.3], [1.96, 6.85, 6.33], [7.17, 1.49, 9.73]], "Ti": [[0.77, 2.7, 5.22], [4.34, 6.63, 3.16], [10.3, 10.15, 9.82], [8.26, 6.02, 4.31], [7.47, 7.8, 9.67], [3.41, 4.57, 1.22], [7.94, 3.61, 6.03], [0.43, 5.58, 0.08], [7.37, 8.28, 2.52], [9.96, 0.14, 2.09], [2.52, 9.11, 1.77], [7.48, 1.29, 1.04], [10.41, 7.57, 2.8], [9.41, 3.35, 2.32], [9.75, 1.46, 7.36], [4.4, 1.42, 1.48], [6.66, 0.64, 4.36], [5.38, 5.3, 8.98], [1.52, 7.64, 8.09], [9.39, 8.65, 7.4], [6.15, 3.7, 3.49], [0.89, 10.02, 4.94], [5.62, 0.44, 9.55], [3.38, 1.62, 8.5], [0.32, 5.9, 6.0]]}}, "density": {"method": "The volume that VASP's r²SCAN+rVV10 gave after the learned potential's quench.", "known_error": "It was 4% from the measured density (root mean square) in 45 oxide glasses and dense films.", "g_per_cm3": 3.52}, "thermal_conductivity": {"method": "Calculated by the harmonic theory of Allen and Feldman, in r²SCAN+rVV10 without spin, by our plane-wave PAW DFT code. That relaxed the cell's atoms again at its volume, to 0.003 eV/Å, and found its force constants by perturbation theory, at 500 eV and Γ. They were interpolated to 4×4×4 wavevectors, with the long-ranged forces of the Born charges. A mode's diffusivity sums its couplings to the others by the heat flux, and we gave that sum's delta function a Gaussian's standard deviation of 1.3 meV, which is four spacings of the lower half of the modes. The modes have Bose–Einstein statistics, and the structure is frozen at every temperature. Anharmonicity, the long free paths of sound waves, any electrons' heat and a film's interfaces are left out.", "known_error": "It usually reads low, and it failed its check on films. For about 55 bulk oxide glasses at room temperature, it gave a median 0.8 of the measured value, and 0.65 to 1.1 for eight in ten. About a quarter of those were measured as diffusivities, which we multiplied by our own heat capacities. For 19 oxide and nitride films the median was 0.8 too, but that range was 0.5 to 1.6, and it predicted the changes between one laboratory's films no better than assuming none. In–Zn and In–Ga–Zn oxides read 0.45 to 0.75, and no oxide of Hf or Zr could be checked. Other temperatures are nearly unchecked, and the cold values can be much lower still, as Si₃N₄'s was at 100 K.", "cautions": ["Some of these results are doubtful; see the notes after them."], "at_300_k_w_per_m_k": 1.17, "along_x_y_and_z_at_300_k_w_per_m_k": [1.14, 1.3, 1.09], "by_temperature_w_per_m_k": {"100 K": 0.527, "150 K": 0.769, "200 K": 0.948, "250 K": 1.08, "300 K": 1.17, "400 K": 1.3, "500 K": 1.37, "600 K": 1.41}, "notes_on_the_results": {"cautions": ["In this cell, some interpolated modes away from Γ are imaginary, and are left out.", "In this cell, halving or doubling the Gaussian changes the value at 100 K by 16%."]}}, "dielectric_response": {"method": "Perturbation theory in r²SCAN+rVV10 by our DFT code, on a shifted 2×2×2 mesh, with the ions' part from the harmonic modes at Γ. One soft mode can dominate that part in a cell.", "known_error": "These weren't themselves checked against measurements. In 356 oxide cells both constants were a median 2% above those of a method in VASP, whose static constant erred by about 25% against measured oxides. That one was 1.6 to 1.8 times too high for five of nine films with much La or Zr, and only 0.4 to 0.6 of the four highest measured constants, those of Nb₂O₅, SrTa₂O₆, LaLuO₃ and a bismuth borate.", "electronic_dielectric_constant": 4.45, "static_dielectric_constant": 19.1, "mean_born_charges_e": {"Al": 3.26, "O": -2.36, "Ti": 4.84}}, "run_times": ["r²SCAN+rVV10 relaxation, perturbation theory with a field and Allen–Feldman sums in our DFT code (100 atoms): 475 s on 16 vCPUs (AMD EPYC)."]}